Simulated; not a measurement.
{"formula": "Na2GeOsO6", "space_group": "P1", "property": "band gap", "method": {"name": "HSE06, without phonons or spin–orbit coupling", "program": "dft", "known_error": "In our one test on a magnet of a 4d or 5d metal HSE06's gap was about 2 eV wider than the measured one, and in 44 magnetic insulators of 3d metals it missed by 0.7 eV on average."}, "notes": ["Whether the gap is direct is judged in the zone of the magnetic cell, which is twice as large as the crystal's primitive cell and folds its bands.", "Spin–orbit coupling, which is left out, may change this gap.", "An atomic sphere holds only a third to three quarters of a 4d or 5d ion's spin.", "The remaining notes are on the crystal's structure and ground state.", "The magnetic orders were compared without spin–orbit coupling, which is strong on Os, and can change which is lowest.", "r²SCAN can choose the wrong magnetic order, or give one to a crystal that really has none."], "caution": "Some of these results are doubtful; see the notes after them.", "values": {"band_gap_eV": 1.78, "gap_type": "indirect", "least_direct_gap_eV": 1.83, "band_gap_with_spin_orbit_eV": null, "sizes_of_the_largest_moments_within_atomic_spheres_μB": {"Os": 0.85, "O": 0.12}}, "structure": {"cell": {"a": 5.028, "b": 5.187, "c": 5.934, "alpha": 92.47, "beta": 113.29, "gamma": 118.81}, "sites": [["Na", "1a", 0, 0, 0], ["Na", "1a", 0.4233, 0.7039, 0.1548], ["Ge", "1a", 0.3887, 0.1872, 0.5981], ["Os", "1a", 0.0363, 0.5263, 0.5624], ["O", "1a", 0.1646, 0.3709, 0.365], ["O", "1a", 0.2329, 0.3147, 0.7832], ["O", "1a", 0.4577, 0.9167, 0.7786], ["O", "1a", 0.559, 0.1628, 0.3733], ["O", "1a", 0.8559, 0.5267, 0.7893], ["O", "1a", 0.9604, 0.7897, 0.3774]], "relaxed_in": "r²SCAN", "starting_structure": "a calculated one, made by putting other elements into a structure from the Materials Project or the Crystallography Open Database and relaxing it with the learned potential PET-OMat"}, "ground_state": {"method": "r²SCAN", "program": "dft", "energy_above_hull_meV_per_atom": 32, "band_gap_eV": 0.59, "band_gap_with_spin_orbit_eV": 0.47, "magnetic_order": "antiferromagnetic"}, "notes_on_the_results": {"notes": ["HSE06 can hold up moments and open a false gap in a compound of a 4d or 5d metal that is really a metal, as many ruthenates and molybdates are.", "HSE06 with spin–orbit coupling isn't set up here for magnets. The change that the coupling makes in r²SCAN would leave a gap of 1.66 eV, but what it does to this partly filled shell there needn't hold in HSE06.", "The remaining notes are on the crystal's structure and ground state.", "The crystal's relaxation began in space group R3 with 10 atoms in the primitive cell, and didn't keep that symmetry.", "Against the structure on which the magnetic orders were first compared, the lowest one's relaxation strains the crystal by up to 3.0% and shifts atoms by up to 0.09 Å."]}, "run_times": {"this_property": ["HSE06 single point with band energies (20 atoms, 36 k-points, bands at 8 k-points, spin-polarised): 2.0 min on 16 vCPUs (Intel Xeon)."]}}